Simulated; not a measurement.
{"formula": "TiPd8Zn2", "space_group": "Immm", "property": "Bader charges", "method": {"name": "r²SCAN, with Bader's analysis of the density", "program": "our DFT code", "known_error": "In our tests on over 100 crystals, our DFT code's and VASP's mean charges of an element differed by 0.01 e in the median, and by about 0.3 e at most, in perchlorates, where our DFT code's match a calculation with all the electrons."}, "notes": ["A Bader charge is not an oxidation state: in a salt it's usually smaller, and in an alloy it also counts how the atoms share the space.", "Our own script averages the atoms' charges, and gives any maximum of the density on a bond between two like atoms of a non-metal or metalloid to those atoms.", "Electrons between the atoms, as in an electride, count as an atom's unless the density has a maximum there."], "structure": {"cell": {"a": 4.033, "b": 6.843, "c": 11.953}, "sites": [["Ti", "2a", 0, 0, 0], ["Pd", "4h", 0, 0.2007, 0.5], ["Pd", "4j", 0.5, 0, 0.1464], ["Pd", "8l", 0, 0.2747, 0.1611], ["Zn", "4i", 0, 0, 0.3124]], "relaxed_in": "r²SCAN", "starting_structure": "a calculated one from the Alexandria database"}, "values": {"mean_charges_e": {"Ti": 1.6, "Pd": -0.33, "Zn": 0.5}, "mean_basin_volumes_Å3": {"Ti": 9.5, "Pd": 16.7, "Zn": 10.9}}, "ground_state": {"method": "r²SCAN", "program": "our DFT code", "energy_above_hull_meV_per_atom": 69, "magnetic_order": "none"}, "run_times": {"this_property": ["Our DFT code, r²SCAN single point with Bader charges (11 atoms, 540 k-points): 59 s on 4 vCPUs (Intel Xeon)."]}}